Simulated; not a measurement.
{"material": "amorphous AlPO₄ on GaN", "family": "amorphous insulators on GaN and silicon carbide", "design": {"channel": "GaN", "host": "Al", "guest": "P", "share": 0.5, "nitrogen": 0}, "what": "one periodic stack of amorphous AlPO₄ and GaN(0001), with two interfaces", "formula": "Al20Ga120H18N120O89P20", "method": "Quenched from the melt with the learned potential PET-MAD, and partly relaxed in r²SCAN with the channel's inner planes held. The barriers use this stack's line-up, HSE06 edges for the channel, and dielectric-dependent PBE0 edges for the vibrating glass. The channel is two mirrored halves, whose backs are capped with hydrogen and face each other across a gap.", "check_against_measurements": {"summary": "Barriers for holes were compared with 18 photoemission values from three groups, mostly of simple oxides on GaN. A change of insulator within one group's values was 0.63 eV off, against 1.03 eV for predicting no change, but among the metal oxides alone it was hardly better than predicting no change. Barriers for electrons failed the same check (1.6 eV off, no better than no change), and oxynitrides, the interface's own dipole and the other properties are unchecked.", "properties": {"barrier for holes": {"bar": "missed, with an error in a change of 0.63 eV, where 0.5 was allowed and predicting no change gives 1.03", "least_change_taken_as_resolved": "0.65 eV"}}, "failed": {"barrier for electrons": "an error in a change of 1.63 eV, against a bar of 0.50 and 1.60 for predicting no change"}}, "known_limit": "Against 12 measured cases on GaN and SiC, ten of this method's conduction edges were within about 0.8 eV, as often high as low. MgO's was about 3 eV too low, and that of an oxide of Al and Ti 1.5 eV too high. So a change in the barrier for electrons between insulators was no better than predicting none.", "caveats": ["By our own rule, a cell is partly crystallised if its cations' strongest Bragg peak is over half a perfect crystal's. Glassy ones have 0.15 to 0.4 of it, and some lie between.", "The hybrid's gaps of these glasses can miss those of real films by about 2 eV either way. Silica's is 9.9 eV against a measured 8.9 (Afanas'ev and Stesmans, 2000), and MgO's barriers on GaN are 2.3 eV for holes and 0.1 for electrons, against a measured 1.2 and 2.8 (Supardan and colleagues, 2019)."], "against_photoemission": "This very pair wasn't compared. In the check's Al₂O₃ on GaN, the insulator's conduction edge over the channel's valence edge is 0.13 eV above the median of 3 series of measurements (whose values span 0.8 eV), and the barrier for holes is within 0.1 eV of the median of 2 series of measurements (whose values span 0.8 eV). In the check's Al₀.₆₄Ti₀.₃₆O₁.₆₈ on GaN, the insulator's conduction edge over the channel's valence edge is 1.55 eV above one group's measured value, and the barrier for holes is 0.66 eV above one group's measured value. This design may miss by another amount.", "quench_ps": 13.8, "partly_crystallised": false, "strongest_bragg_peak_of_the_cations": 0.21, "barriers_ev": {"electrons": 4.677, "holes": 1.234}, "r2scan_gap_at_one_k_point_ev": 0.117, "largest_force_left_ev_angstrom": 0.127, "structure_from_learned_potential": {"lattice_angstrom": [[9.567, 5.524, 0.0], [-9.567, 5.524, 0.0], [0.0, 0.0, 49.018]], "sites_fractional": [["Ga", 0.9803, 0.4989, 0.5776], ["Ga", 0.1656, 0.833, 0.5732], ["Ga", 0.0024, 0.0126, 0.572], ["Ga", 0.1673, 0.34, 0.5736], ["Ga", 0.3295, 0.6681, 0.5726], ["Ga", 0.3346, 0.1693, 0.571], ["Ga", 0.4973, 0.5031, 0.5691], ["Ga", 0.6672, 0.8364, 0.5696], ["Ga", 0.4969, 1.0, 0.5691], ["Ga", 0.675, 0.332, 0.5689], ["Ga", 0.8275, 0.6667, 0.5695], ["Ga", 0.8288, 0.1697, 0.5747], ["N", 0.1586, 0.6623, 0.5612], ["N", 0.3282, 0.9999, 0.5584], ["N", 0.1711, 0.1751, 0.559], ["N", 0.3339, 0.5059, 0.5586], ["N", 0.498, 0.8321, 0.5587], ["N", 0.5049, 0.3376, 0.5601], ["N", 0.6633, 0.668, 0.5572], ["N", 0.8333, 0.0035, 0.5588], ["N", 0.6638, 0.1605, 0.5577], ["N", 0.8331, 0.5082, 0.5569], ["N", 0.999, 0.8386, 0.5622], ["N", 0.9965, 0.3374, 0.562], ["Ga", 0.1644, 0.6648, 0.5206], ["Ga", 0.3322, 0.9996, 0.5188], ["Ga", 0.1673, 0.1685, 0.5193], ["Ga", 0.3324, 0.5008, 0.5189], ["Ga", 0.4993, 0.8323, 0.5189], ["Ga", 0.5009, 0.3337, 0.5191], ["Ga", 0.6664, 0.6668, 0.5179], ["Ga", 0.8337, 0.0014, 0.5193], ["Ga", 0.6674, 0.1652, 0.5185], ["Ga", 0.8351, 0.5013, 0.5183], ["Ga", 0.0007, 0.8347, 0.5199], ["Ga", 0.9991, 0.3344, 0.5211], ["N", 0.0, 0.5, 0.5064], ["N", 0.1667, 0.8333, 0.5064], ["N", 0.0, 0.0, 0.5064], ["N", 0.1667, 0.3333, 0.5064], ["N", 0.3333, 0.6667, 0.5064], ["N", 0.3333, 0.1667, 0.5064], ["N", 0.5, 0.5, 0.5064], ["N", 0.6667, 0.8333, 0.5064], ["N", 0.5, 0.0, 0.5064], ["N", 0.6667, 0.3333, 0.5064], ["N", 0.8333, 0.6667, 0.5064], ["N", 0.8333, 0.1667, 0.5064], ["Ga", 0.0, 0.5, 0.4664], ["Ga", 0.1667, 0.8333, 0.4664], ["Ga", 0.0, 0.0, 0.4664], ["Ga", 0.1667, 0.3333, 0.4664], ["Ga", 0.3333, 0.6667, 0.4664], ["Ga", 0.3333, 0.1667, 0.4664], ["Ga", 0.5, 0.5, 0.4664], ["Ga", 0.6667, 0.8333, 0.4664], ["Ga", 0.5, 0.0, 0.4664], ["Ga", 0.6667, 0.3333, 0.4664], ["Ga", 0.8333, 0.6667, 0.4664], ["Ga", 0.8333, 0.1667, 0.4664], ["N", 0.1667, 0.6667, 0.4534], ["N", 0.3333, 1.0, 0.4534], ["N", 0.1667, 0.1667, 0.4534], ["N", 0.3333, 0.5, 0.4534], ["N", 0.5, 0.8333, 0.4534], ["N", 0.5, 0.3333, 0.4534], ["N", 0.6667, 0.6667, 0.4534], ["N", 0.8333, 1.0, 0.4534], ["N", 0.6667, 0.1667, 0.4534], ["N", 0.8333, 0.5, 0.4534], ["N", 0.0, 0.8333, 0.4534], ["N", 1.0, 0.3333, 0.4534], ["Ga", 0.1667, 0.6667, 0.4134], ["Ga", 0.3333, 1.0, 0.4134], ["Ga", 0.1667, 0.1667, 0.4134], ["Ga", 0.3333, 0.5, 0.4134], ["Ga", 0.5, 0.8333, 0.4134], ["Ga", 0.5, 0.3333, 0.4134], ["Ga", 0.6667, 0.6667, 0.4134], ["Ga", 0.8333, 1.0, 0.4134], ["Ga", 0.6667, 0.1667, 0.4134], ["Ga", 0.8333, 0.5, 0.4134], ["Ga", 0.0, 0.8333, 0.4134], ["Ga", 1.0, 0.3333, 0.4134], ["N", 0.0, 0.5, 0.4004], ["N", 0.1667, 0.8333, 0.4004], ["N", 0.0, 0.0, 0.4004], ["N", 0.1667, 0.3333, 0.4004], ["N", 0.3333, 0.6667, 0.4004], ["N", 0.3333, 0.1667, 0.4004], ["N", 0.5, 0.5, 0.4004], ["N", 0.6667, 0.8333, 0.4004], ["N", 0.5, 0.0, 0.4004], ["N", 0.6667, 0.3333, 0.4004], ["N", 0.8333, 0.6667, 0.4004], ["N", 0.8333, 0.1667, 0.4004], ["Ga", 0.0, 0.5, 0.3605], ["Ga", 0.1667, 0.8333, 0.3605], ["Ga", 0.0, 0.0, 0.3605], ["Ga", 0.1667, 0.3333, 0.3605], ["Ga", 0.3333, 0.6667, 0.3605], ["Ga", 0.3333, 0.1667, 0.3605], ["Ga", 0.5, 0.5, 0.3605], ["Ga", 0.6667, 0.8333, 0.3605], ["Ga", 0.5, 0.0, 0.3605], ["Ga", 0.6667, 0.3333, 0.3605], ["Ga", 0.8333, 0.6667, 0.3605], ["Ga", 0.8333, 0.1667, 0.3605], ["N", 0.1667, 0.6667, 0.3474], ["N", 0.3333, 1.0, 0.3474], ["N", 0.1667, 0.1667, 0.3474], ["N", 0.3333, 0.5, 0.3474], ["N", 0.5, 0.8333, 0.3474], ["N", 0.5, 0.3333, 0.3474], ["N", 0.6667, 0.6667, 0.3474], ["N", 0.8333, 1.0, 0.3474], ["N", 0.6667, 0.1667, 0.3474], ["N", 0.8333, 0.5, 0.3474], ["N", 0.0, 0.8333, 0.3474], ["N", 1.0, 0.3333, 0.3474], ["H", 0.3333, 1.0, 0.3266], ["H", 0.1667, 0.1667, 0.3266], ["H", 0.3333, 0.5, 0.3266], ["H", 0.5, 0.8333, 0.3266], ["H", 0.6667, 0.6667, 0.3266], ["H", 0.6667, 0.1667, 0.3266], ["H", 0.8333, 0.5, 0.3266], ["H", 0.0, 0.8333, 0.3266], ["H", 1.0, 0.3333, 0.3266], ["Ga", 0.0091, 0.5012, 0.9988], ["Ga", 0.17, 0.8297, 0.9987], ["Ga", 0.0113, 0.004, 0.0003], ["Ga", 0.1673, 0.3287, 0.0004], ["Ga", 0.3373, 0.668, 0.0016], ["Ga", 0.3392, 0.1718, 0.9995], ["Ga", 0.5061, 0.5037, 0.9995], ["Ga", 0.6776, 0.8352, 0.999], ["Ga", 0.5035, 0.0009, 0.0043], ["Ga", 0.6721, 0.3388, 0.0002], ["Ga", 0.8394, 0.6692, 0.0002], ["Ga", 0.8411, 0.179, 0.0004], ["N", 0.1717, 0.6687, 0.0144], ["N", 0.3356, 0.9999, 0.0119], ["N", 0.1739, 0.1685, 0.0144], ["N", 0.3362, 0.4987, 0.0121], ["N", 0.5094, 0.8364, 0.0125], ["N", 0.5079, 0.3394, 0.0134], ["N", 0.671, 0.6686, 0.0136], ["N", 0.8408, 0.0079, 0.0111], ["N", 0.6676, 0.1684, 0.0133], ["N", 0.8411, 0.5008, 0.0123], ["N", 0.0079, 0.8365, 0.0129], ["N", 0.0077, 0.3379, 0.0143], ["Ga", 0.1664, 0.6668, 0.0532], ["Ga", 0.3319, 0.9997, 0.0528], ["Ga", 0.1676, 0.1671, 0.0533], ["Ga", 0.3335, 0.4989, 0.0526], ["Ga", 0.5015, 0.8329, 0.0533], ["Ga", 0.5011, 0.3344, 0.0529], ["Ga", 0.6671, 0.6664, 0.0529], ["Ga", 0.8346, 0.0012, 0.0523], ["Ga", 0.6675, 0.168, 0.0536], ["Ga", 0.835, 0.5003, 0.0525], ["Ga", 0.0013, 0.8337, 0.0527], ["Ga", 0.0016, 0.335, 0.0533], ["N", 0.0, 0.5, 0.066], ["N", 0.1667, 0.8333, 0.066], ["N", 0.0, 0.0, 0.066], ["N", 0.1667, 0.3333, 0.066], ["N", 0.3333, 0.6667, 0.066], ["N", 0.3333, 0.1667, 0.066], ["N", 0.5, 0.5, 0.066], ["N", 0.6667, 0.8333, 0.066], ["N", 0.5, 0.0, 0.066], ["N", 0.6667, 0.3333, 0.066], ["N", 0.8333, 0.6667, 0.066], ["N", 0.8333, 0.1667, 0.066], ["Ga", 0.0, 0.5, 0.106], ["Ga", 0.1667, 0.8333, 0.106], ["Ga", 0.0, 0.0, 0.106], ["Ga", 0.1667, 0.3333, 0.106], ["Ga", 0.3333, 0.6667, 0.106], ["Ga", 0.3333, 0.1667, 0.106], ["Ga", 0.5, 0.5, 0.106], ["Ga", 0.6667, 0.8333, 0.106], ["Ga", 0.5, 0.0, 0.106], ["Ga", 0.6667, 0.3333, 0.106], ["Ga", 0.8333, 0.6667, 0.106], ["Ga", 0.8333, 0.1667, 0.106], ["N", 0.1667, 0.6667, 0.119], ["N", 0.3333, 1.0, 0.119], ["N", 0.1667, 0.1667, 0.119], ["N", 0.3333, 0.5, 0.119], ["N", 0.5, 0.8333, 0.119], ["N", 0.5, 0.3333, 0.119], ["N", 0.6667, 0.6667, 0.119], ["N", 0.8333, 1.0, 0.119], ["N", 0.6667, 0.1667, 0.119], ["N", 0.8333, 0.5, 0.119], ["N", 0.0, 0.8333, 0.119], ["N", 1.0, 0.3333, 0.119], ["Ga", 0.1667, 0.6667, 0.159], ["Ga", 0.3333, 1.0, 0.159], ["Ga", 0.1667, 0.1667, 0.159], ["Ga", 0.3333, 0.5, 0.159], ["Ga", 0.5, 0.8333, 0.159], ["Ga", 0.5, 0.3333, 0.159], ["Ga", 0.6667, 0.6667, 0.159], ["Ga", 0.8333, 1.0, 0.159], ["Ga", 0.6667, 0.1667, 0.159], ["Ga", 0.8333, 0.5, 0.159], ["Ga", 0.0, 0.8333, 0.159], ["Ga", 1.0, 0.3333, 0.159], ["N", 0.0, 0.5, 0.172], ["N", 0.1667, 0.8333, 0.172], ["N", 0.0, 0.0, 0.172], ["N", 0.1667, 0.3333, 0.172], ["N", 0.3333, 0.6667, 0.172], ["N", 0.3333, 0.1667, 0.172], ["N", 0.5, 0.5, 0.172], ["N", 0.6667, 0.8333, 0.172], ["N", 0.5, 0.0, 0.172], ["N", 0.6667, 0.3333, 0.172], ["N", 0.8333, 0.6667, 0.172], ["N", 0.8333, 0.1667, 0.172], ["Ga", 0.0, 0.5, 0.2119], ["Ga", 0.1667, 0.8333, 0.2119], ["Ga", 0.0, 0.0, 0.2119], ["Ga", 0.1667, 0.3333, 0.2119], ["Ga", 0.3333, 0.6667, 0.2119], ["Ga", 0.3333, 0.1667, 0.2119], ["Ga", 0.5, 0.5, 0.2119], ["Ga", 0.6667, 0.8333, 0.2119], ["Ga", 0.5, 0.0, 0.2119], ["Ga", 0.6667, 0.3333, 0.2119], ["Ga", 0.8333, 0.6667, 0.2119], ["Ga", 0.8333, 0.1667, 0.2119], ["N", 0.1667, 0.6667, 0.225], ["N", 0.3333, 1.0, 0.225], ["N", 0.1667, 0.1667, 0.225], ["N", 0.3333, 0.5, 0.225], ["N", 0.5, 0.8333, 0.225], ["N", 0.5, 0.3333, 0.225], ["N", 0.6667, 0.6667, 0.225], ["N", 0.8333, 1.0, 0.225], ["N", 0.6667, 0.1667, 0.225], ["N", 0.8333, 0.5, 0.225], ["N", 0.0, 0.8333, 0.225], ["N", 1.0, 0.3333, 0.225], ["H", 0.3333, 1.0, 0.2458], ["H", 0.1667, 0.1667, 0.2458], ["H", 0.3333, 0.5, 0.2458], ["H", 0.5, 0.8333, 0.2458], ["H", 0.6667, 0.6667, 0.2458], ["H", 0.6667, 0.1667, 0.2458], ["H", 0.8333, 0.5, 0.2458], ["H", 0.0, 0.8333, 0.2458], ["H", 1.0, 0.3333, 0.2458], ["O", 0.0966, 0.4086, 0.6905], ["O", 0.0869, 0.3011, 0.745], ["O", 0.4791, 0.9881, 0.6069], ["O", 0.3395, 0.6874, 0.9643], ["Al", 0.489, 0.3367, 0.9465], ["O", 0.368, 0.324, 0.6475], ["O", 0.3601, 0.2006, 0.964], ["O", 0.2618, 0.2296, 0.8649], ["O", 0.2695, 0.9453, 0.6873], ["O", 0.8898, 0.8466, 0.9159], ["O", 0.8155, 0.3297, 0.9213], ["P", 0.9113, 0.9922, 0.71], ["P", 0.2494, 0.3271, 0.7459], ["O", 0.7635, 0.4461, 0.8837], ["Al", 0.0946, 0.8741, 0.6946], ["O", 0.6662, 0.1461, 0.8041], ["Al", 0.8736, 0.6943, 0.9307], ["P", 0.3539, 0.8589, 0.6192], ["O", 0.986, 0.7849, 0.6638], ["Al", 0.7894, 0.9156, 0.9322], ["O", 0.9721, 0.0761, 0.8382], ["Al", 0.8367, 0.8169, 0.6653], ["O", 0.0449, 0.7488, 0.7201], ["O", 0.0477, 0.5421, 0.7411], ["Al", 0.1803, 0.278, 0.8908], ["O", 0.7985, 0.8482, 0.6982], ["O", 0.6324, 0.1012, 0.9442], ["O", 0.2577, 0.6388, 0.7035], ["O", 0.3671, 0.2006, 0.82], ["O", 0.8386, 0.6049, 0.8125], ["O", 0.9093, 0.8517, 0.8145], ["O", 0.3707, 0.8755, 0.6506], ["O", 0.8608, 0.9573, 0.6453], ["O", 0.8002, 0.9326, 0.8746], ["O", 0.4834, 0.3427, 0.9125], ["O", 0.246, 0.4537, 0.8911], ["O", 0.7943, 0.3705, 0.7794], ["Al", 0.6022, 0.453, 0.8889], ["P", 0.7325, 0.2518, 0.9478], ["O", 0.0758, 0.5377, 0.9631], ["O", 0.6618, 0.6738, 0.8222], ["P", 0.204, 0.5584, 0.6774], ["O", 0.4046, 0.4235, 0.8297], ["O", 0.1238, 0.6089, 0.6596], ["Al", 0.7404, 0.7546, 0.8882], ["O", 0.7779, 0.1552, 0.7573], ["O", 0.5247, 0.334, 0.8597], ["O", 0.5382, 0.0454, 0.6855], ["P", 0.8835, 0.4656, 0.9011], ["P", 0.8844, 0.0814, 0.8642], ["O", 0.0292, 0.0768, 0.6081], ["O", 0.6988, 0.5988, 0.9166], ["O", 0.8433, 0.6738, 0.9644], ["O", 0.9982, 0.218, 0.6457], ["O", 0.6354, 0.7885, 0.9142], ["P", 0.0619, 0.1473, 0.9467], ["Al", 0.7544, 0.5013, 0.783], ["Al", 0.7711, 0.4546, 0.6215], ["Al", 0.9405, 0.1546, 0.7635], ["Al", 0.5095, 0.5986, 0.8423], ["P", 0.7893, 0.2332, 0.7846], ["O", 0.5826, 0.5972, 0.8737], ["O", 0.6797, 0.7947, 0.6066], ["O", 0.3143, 0.4831, 0.7366], ["Al", 0.0062, 0.6524, 0.6458], ["O", 0.2059, 0.3986, 0.6082], ["O", 0.7875, 0.3429, 0.5985], ["O", 0.6288, 0.3613, 0.6876], ["Al", 0.9481, 0.2534, 0.6774], ["O", 0.0045, 0.4688, 0.8863], ["O", 0.9446, 0.5972, 0.9186], ["O", 0.8209, 0.3011, 0.6765], ["O", 0.2663, 0.2319, 0.7275], ["Al", 0.6536, 0.0293, 0.8294], ["P", 0.8088, 0.704, 0.829], ["P", 0.9569, 0.6015, 0.7317], ["O", 0.6825, 0.6751, 0.6501], ["O", 0.2831, 0.717, 0.8679], ["P", 0.3573, 0.7725, 0.8399], ["O", 0.8141, 0.0995, 0.6103], ["P", 0.2024, 0.673, 0.9519], ["O", 0.2131, 0.8495, 0.6113], ["O", 0.4159, 0.6742, 0.8325], ["O", 0.8327, 0.5065, 0.6558], ["O", 0.9318, 0.2563, 0.7941], ["P", 0.6484, 0.6587, 0.62], ["O", 0.1878, 0.8002, 0.9614], ["O", 0.6926, 0.8144, 0.9621], ["O", 0.5155, 0.5047, 0.9609], ["O", 0.0477, 0.0003, 0.6992], ["O", 0.2803, 0.3213, 0.7762], ["O", 0.9059, 0.0934, 0.9387], ["O", 0.9847, 0.059, 0.7875], ["O", 0.0554, 0.0245, 0.9634], ["P", 0.7751, 0.4072, 0.6831], ["O", 0.6565, 0.3343, 0.9597], ["P", 0.8987, 0.9874, 0.8121], ["O", 0.8421, 0.7215, 0.8592], ["Al", 0.1613, 0.4862, 0.7285], ["O", 0.1114, 0.2787, 0.9644], ["O", 0.7837, 0.1277, 0.8542], ["P", 0.407, 0.0045, 0.6722], ["O", 0.3498, 0.1751, 0.6082], ["O", 0.7413, 0.6015, 0.6067], ["O", 0.2672, 0.7786, 0.8183], ["O", 0.4946, 0.9185, 0.8442], ["O", 0.307, 0.5414, 0.6595], ["Al", 0.4198, 0.3453, 0.7962], ["Al", 0.6065, 0.657, 0.9397], ["O", 0.853, 0.5953, 0.752], ["P", 0.432, 0.245, 0.6341], ["O", 0.4952, 0.5449, 0.6127], ["Al", 0.3255, 0.4445, 0.6333], ["O", 0.8961, 0.1079, 0.6963], ["O", 0.8826, 0.5125, 0.7046], ["O", 0.586, 0.3399, 0.6278], ["O", 0.2162, 0.6689, 0.9215], ["O", 0.9977, 0.1877, 0.882], ["O", 0.4067, 0.1206, 0.6528], ["O", 0.1551, 0.184, 0.9219], ["O", 0.9636, 0.5903, 0.6117], ["O", 0.3505, 0.724, 0.6103], ["Al", 0.1952, 0.5766, 0.8904], ["O", 0.7477, 0.9533, 0.8121], ["P", 0.3866, 0.2861, 0.8459], ["P", 0.9247, 0.0879, 0.6274], ["O", 0.9058, 0.007, 0.7401], ["O", 0.8459, 0.2843, 0.9696], ["O", 0.5798, 0.4375, 0.7823]]}, "structure_after_r2scan": {"lattice_angstrom": [[9.567, 5.524, 0.0], [-9.567, 5.524, 0.0], [0.0, 0.0, 49.018]], "sites_fractional": [["Ga", 0.9802, 0.4963, 0.578], ["Ga", 0.1639, 0.8307, 0.573], ["Ga", 0.9996, 0.01, 0.5725], ["Ga", 0.1645, 0.3359, 0.5744], ["Ga", 0.3277, 0.6652, 0.5727], ["Ga", 0.3319, 0.1656, 0.5714], ["Ga", 0.4946, 0.4995, 0.5697], ["Ga", 0.6661, 0.8331, 0.5701], ["Ga", 0.4949, 0.9965, 0.5697], ["Ga", 0.6719, 0.3273, 0.5689], ["Ga", 0.825, 0.6619, 0.5699], ["Ga", 0.824, 0.1666, 0.5758], ["N", 0.1574, 0.6603, 0.561], ["N", 0.3272, 0.9976, 0.5585], ["N", 0.1689, 0.1717, 0.5592], ["N", 0.3315, 0.5026, 0.5589], ["N", 0.4971, 0.8294, 0.5589], ["N", 0.5024, 0.3341, 0.5602], ["N", 0.6612, 0.664, 0.5574], ["N", 0.831, 0.0008, 0.559], ["N", 0.6606, 0.1561, 0.5576], ["N", 0.8317, 0.504, 0.5573], ["N", 0.9963, 0.8353, 0.5623], ["N", 0.9937, 0.3336, 0.5625], ["Ga", 0.1642, 0.6645, 0.5206], ["Ga", 0.3323, 0.9996, 0.519], ["Ga", 0.167, 0.1682, 0.5196], ["Ga", 0.3321, 0.5004, 0.5192], ["Ga", 0.4994, 0.8323, 0.5191], ["Ga", 0.5004, 0.3334, 0.5192], ["Ga", 0.6661, 0.6665, 0.5182], ["Ga", 0.8334, 0.0011, 0.5195], ["Ga", 0.667, 0.1645, 0.5185], ["Ga", 0.8352, 0.501, 0.5185], ["Ga", 0.0002, 0.8344, 0.52], ["Ga", 0.9986, 0.3338, 0.5214], ["N", 0.0, 0.5, 0.5064], ["N", 0.1667, 0.8333, 0.5064], ["N", 0.0, 0.0, 0.5064], ["N", 0.1667, 0.3333, 0.5064], ["N", 0.3333, 0.6667, 0.5064], ["N", 0.3333, 0.1667, 0.5064], ["N", 0.5, 0.5, 0.5064], ["N", 0.6667, 0.8333, 0.5064], ["N", 0.5, 0.0, 0.5064], ["N", 0.6667, 0.3333, 0.5064], ["N", 0.8333, 0.6667, 0.5064], ["N", 0.8333, 0.1667, 0.5064], ["Ga", 0.0, 0.5, 0.4664], ["Ga", 0.1667, 0.8333, 0.4664], ["Ga", 0.0, 0.0, 0.4664], ["Ga", 0.1667, 0.3333, 0.4664], ["Ga", 0.3333, 0.6667, 0.4664], ["Ga", 0.3333, 0.1667, 0.4664], ["Ga", 0.5, 0.5, 0.4664], ["Ga", 0.6667, 0.8333, 0.4664], ["Ga", 0.5, 0.0, 0.4664], ["Ga", 0.6667, 0.3333, 0.4664], ["Ga", 0.8333, 0.6667, 0.4664], ["Ga", 0.8333, 0.1667, 0.4664], ["N", 0.1667, 0.6667, 0.4534], ["N", 0.3333, 1.0, 0.4534], ["N", 0.1667, 0.1667, 0.4534], ["N", 0.3333, 0.5, 0.4534], ["N", 0.5, 0.8333, 0.4534], ["N", 0.5, 0.3333, 0.4534], ["N", 0.6667, 0.6667, 0.4534], ["N", 0.8333, 1.0, 0.4534], ["N", 0.6667, 0.1667, 0.4534], ["N", 0.8333, 0.5, 0.4534], ["N", 0.0, 0.8333, 0.4534], ["N", 1.0, 0.3333, 0.4534], ["Ga", 0.1667, 0.6667, 0.4134], ["Ga", 0.3333, 1.0, 0.4134], ["Ga", 0.1667, 0.1667, 0.4134], ["Ga", 0.3333, 0.5, 0.4134], ["Ga", 0.5, 0.8333, 0.4134], ["Ga", 0.5, 0.3333, 0.4134], ["Ga", 0.6667, 0.6667, 0.4134], ["Ga", 0.8333, 1.0, 0.4134], ["Ga", 0.6667, 0.1667, 0.4134], ["Ga", 0.8333, 0.5, 0.4134], ["Ga", 0.0, 0.8333, 0.4134], ["Ga", 1.0, 0.3333, 0.4134], ["N", 0.0, 0.5, 0.4004], ["N", 0.1667, 0.8333, 0.4004], ["N", 0.0, 0.0, 0.4004], ["N", 0.1667, 0.3333, 0.4004], ["N", 0.3333, 0.6667, 0.4004], ["N", 0.3333, 0.1667, 0.4004], ["N", 0.5, 0.5, 0.4004], ["N", 0.6667, 0.8333, 0.4004], ["N", 0.5, 0.0, 0.4004], ["N", 0.6667, 0.3333, 0.4004], ["N", 0.8333, 0.6667, 0.4004], ["N", 0.8333, 0.1667, 0.4004], ["Ga", 0.0, 0.5, 0.3605], ["Ga", 0.1667, 0.8333, 0.3605], ["Ga", 0.0, 0.0, 0.3605], ["Ga", 0.1667, 0.3333, 0.3605], ["Ga", 0.3333, 0.6667, 0.3605], ["Ga", 0.3333, 0.1667, 0.3605], ["Ga", 0.5, 0.5, 0.3605], ["Ga", 0.6667, 0.8333, 0.3605], ["Ga", 0.5, 0.0, 0.3605], ["Ga", 0.6667, 0.3333, 0.3605], ["Ga", 0.8333, 0.6667, 0.3605], ["Ga", 0.8333, 0.1667, 0.3605], ["N", 0.1667, 0.6667, 0.3474], ["N", 0.3333, 1.0, 0.3474], ["N", 0.1667, 0.1667, 0.3474], ["N", 0.3333, 0.5, 0.3474], ["N", 0.5, 0.8333, 0.3474], ["N", 0.5, 0.3333, 0.3474], ["N", 0.6667, 0.6667, 0.3474], ["N", 0.8333, 1.0, 0.3474], ["N", 0.6667, 0.1667, 0.3474], ["N", 0.8333, 0.5, 0.3474], ["N", 0.0, 0.8333, 0.3474], ["N", 1.0, 0.3333, 0.3474], ["H", 0.3333, 1.0, 0.3266], ["H", 0.1667, 0.1667, 0.3266], ["H", 0.3333, 0.5, 0.3266], ["H", 0.5, 0.8333, 0.3266], ["H", 0.6667, 0.6667, 0.3266], ["H", 0.6667, 0.1667, 0.3266], ["H", 0.8333, 0.5, 0.3266], ["H", 0.0, 0.8333, 0.3266], ["H", 1.0, 0.3333, 0.3266], ["Ga", 0.0071, 0.5013, 0.0003], ["Ga", 0.1705, 0.8291, 0.9982], ["Ga", 0.0076, 0.0004, 0.0005], ["Ga", 0.1618, 0.3244, 0.9998], ["Ga", 0.3358, 0.6675, 0.0006], ["Ga", 0.3343, 0.1671, 0.0007], ["Ga", 0.5013, 0.5008, 0.0003], ["Ga", 0.6728, 0.8311, 0.9985], ["Ga", 0.5106, 0.0087, 0.9975], ["Ga", 0.6686, 0.3381, 0.0023], ["Ga", 0.8375, 0.6681, 0.0005], ["Ga", 0.8382, 0.177, 0.0011], ["N", 0.1716, 0.6686, 0.0145], ["N", 0.3386, 0.9981, 0.011], ["N", 0.1689, 0.1659, 0.0146], ["N", 0.3313, 0.4965, 0.0119], ["N", 0.5071, 0.8385, 0.0108], ["N", 0.5034, 0.3372, 0.0141], ["N", 0.6681, 0.6661, 0.0137], ["N", 0.8368, 0.0042, 0.0111], ["N", 0.6671, 0.1692, 0.0142], ["N", 0.839, 0.5001, 0.013], ["N", 0.0076, 0.8347, 0.013], ["N", 0.0047, 0.3362, 0.0144], ["Ga", 0.167, 0.6673, 0.0532], ["Ga", 0.334, 0.999, 0.0518], ["Ga", 0.1669, 0.1669, 0.0534], ["Ga", 0.3324, 0.4989, 0.0524], ["Ga", 0.5014, 0.835, 0.0519], ["Ga", 0.5002, 0.3341, 0.0533], ["Ga", 0.6667, 0.6664, 0.0529], ["Ga", 0.8338, 0.0005, 0.0521], ["Ga", 0.6659, 0.1663, 0.0534], ["Ga", 0.8347, 0.5003, 0.0529], ["Ga", 0.0018, 0.8337, 0.0526], ["Ga", 0.0011, 0.3344, 0.0533], ["N", 0.0, 0.5, 0.066], ["N", 0.1667, 0.8333, 0.066], ["N", 0.0, 0.0, 0.066], ["N", 0.1667, 0.3333, 0.066], ["N", 0.3333, 0.6667, 0.066], ["N", 0.3333, 0.1667, 0.066], ["N", 0.5, 0.5, 0.066], ["N", 0.6667, 0.8333, 0.066], ["N", 0.5, 0.0, 0.066], ["N", 0.6667, 0.3333, 0.066], ["N", 0.8333, 0.6667, 0.066], ["N", 0.8333, 0.1667, 0.066], ["Ga", 0.0, 0.5, 0.106], ["Ga", 0.1667, 0.8333, 0.106], ["Ga", 0.0, 0.0, 0.106], ["Ga", 0.1667, 0.3333, 0.106], ["Ga", 0.3333, 0.6667, 0.106], ["Ga", 0.3333, 0.1667, 0.106], ["Ga", 0.5, 0.5, 0.106], ["Ga", 0.6667, 0.8333, 0.106], ["Ga", 0.5, 0.0, 0.106], ["Ga", 0.6667, 0.3333, 0.106], ["Ga", 0.8333, 0.6667, 0.106], ["Ga", 0.8333, 0.1667, 0.106], ["N", 0.1667, 0.6667, 0.119], ["N", 0.3333, 1.0, 0.119], ["N", 0.1667, 0.1667, 0.119], ["N", 0.3333, 0.5, 0.119], ["N", 0.5, 0.8333, 0.119], ["N", 0.5, 0.3333, 0.119], ["N", 0.6667, 0.6667, 0.119], ["N", 0.8333, 1.0, 0.119], ["N", 0.6667, 0.1667, 0.119], ["N", 0.8333, 0.5, 0.119], ["N", 0.0, 0.8333, 0.119], ["N", 1.0, 0.3333, 0.119], ["Ga", 0.1667, 0.6667, 0.159], ["Ga", 0.3333, 1.0, 0.159], ["Ga", 0.1667, 0.1667, 0.159], ["Ga", 0.3333, 0.5, 0.159], ["Ga", 0.5, 0.8333, 0.159], ["Ga", 0.5, 0.3333, 0.159], ["Ga", 0.6667, 0.6667, 0.159], ["Ga", 0.8333, 1.0, 0.159], ["Ga", 0.6667, 0.1667, 0.159], ["Ga", 0.8333, 0.5, 0.159], ["Ga", 0.0, 0.8333, 0.159], ["Ga", 1.0, 0.3333, 0.159], ["N", 0.0, 0.5, 0.172], ["N", 0.1667, 0.8333, 0.172], ["N", 0.0, 0.0, 0.172], ["N", 0.1667, 0.3333, 0.172], ["N", 0.3333, 0.6667, 0.172], ["N", 0.3333, 0.1667, 0.172], ["N", 0.5, 0.5, 0.172], ["N", 0.6667, 0.8333, 0.172], ["N", 0.5, 0.0, 0.172], ["N", 0.6667, 0.3333, 0.172], ["N", 0.8333, 0.6667, 0.172], ["N", 0.8333, 0.1667, 0.172], ["Ga", 0.0, 0.5, 0.2119], ["Ga", 0.1667, 0.8333, 0.2119], ["Ga", 0.0, 0.0, 0.2119], ["Ga", 0.1667, 0.3333, 0.2119], ["Ga", 0.3333, 0.6667, 0.2119], ["Ga", 0.3333, 0.1667, 0.2119], ["Ga", 0.5, 0.5, 0.2119], ["Ga", 0.6667, 0.8333, 0.2119], ["Ga", 0.5, 0.0, 0.2119], ["Ga", 0.6667, 0.3333, 0.2119], ["Ga", 0.8333, 0.6667, 0.2119], ["Ga", 0.8333, 0.1667, 0.2119], ["N", 0.1667, 0.6667, 0.225], ["N", 0.3333, 1.0, 0.225], ["N", 0.1667, 0.1667, 0.225], ["N", 0.3333, 0.5, 0.225], ["N", 0.5, 0.8333, 0.225], ["N", 0.5, 0.3333, 0.225], ["N", 0.6667, 0.6667, 0.225], ["N", 0.8333, 1.0, 0.225], ["N", 0.6667, 0.1667, 0.225], ["N", 0.8333, 0.5, 0.225], ["N", 0.0, 0.8333, 0.225], ["N", 1.0, 0.3333, 0.225], ["H", 0.3333, 1.0, 0.2458], ["H", 0.1667, 0.1667, 0.2458], ["H", 0.3333, 0.5, 0.2458], ["H", 0.5, 0.8333, 0.2458], ["H", 0.6667, 0.6667, 0.2458], ["H", 0.6667, 0.1667, 0.2458], ["H", 0.8333, 0.5, 0.2458], ["H", 0.0, 0.8333, 0.2458], ["H", 1.0, 0.3333, 0.2458], ["O", 0.0878, 0.388, 0.6913], ["O", 0.0654, 0.2753, 0.7456], ["O", 0.475, 0.9815, 0.6075], ["O", 0.3269, 0.6677, 0.9628], ["Al", 0.4674, 0.3245, 0.9477], ["O", 0.3628, 0.3151, 0.6483], ["O", 0.3388, 0.1916, 0.9653], ["O", 0.2254, 0.1956, 0.8643], ["O", 0.2583, 0.9274, 0.6881], ["O", 0.8656, 0.8151, 0.915], ["O", 0.7499, 0.2688, 0.9216], ["P", 0.8975, 0.9705, 0.7099], ["P", 0.2281, 0.3015, 0.746], ["O", 0.7262, 0.4094, 0.8848], ["Al", 0.0835, 0.8534, 0.696], ["O", 0.6345, 0.1075, 0.8022], ["Al", 0.8443, 0.6623, 0.931], ["P", 0.3479, 0.8515, 0.6192], ["O", 0.9761, 0.764, 0.6647], ["Al", 0.7735, 0.8907, 0.9313], ["O", 0.9395, 0.0393, 0.8377], ["Al", 0.8324, 0.804, 0.6656], ["O", 0.0286, 0.7294, 0.7219], ["O", 0.0166, 0.5088, 0.7395], ["Al", 0.1441, 0.2475, 0.8895], ["O", 0.7836, 0.8274, 0.698], ["O", 0.5863, 0.0746, 0.9576], ["O", 0.245, 0.6174, 0.7054], ["O", 0.3372, 0.164, 0.8205], ["O", 0.8065, 0.5649, 0.8139], ["O", 0.8778, 0.8133, 0.8148], ["O", 0.3588, 0.8628, 0.6506], ["O", 0.8576, 0.9443, 0.6452], ["O", 0.7679, 0.8981, 0.8739], ["O", 0.4529, 0.3167, 0.9139], ["O", 0.2111, 0.4232, 0.8901], ["O", 0.7658, 0.3342, 0.778], ["Al", 0.567, 0.4201, 0.8894], ["P", 0.699, 0.2266, 0.9517], ["O", 0.064, 0.5251, 0.9643], ["O", 0.6302, 0.6377, 0.823], ["P", 0.1937, 0.539, 0.6791], ["O", 0.375, 0.3876, 0.8296], ["O", 0.1127, 0.5905, 0.6617], ["Al", 0.7115, 0.7231, 0.8879], ["O", 0.7553, 0.1205, 0.7563], ["O", 0.4874, 0.2966, 0.8612], ["O", 0.5273, 0.0325, 0.6854], ["P", 0.8387, 0.4182, 0.9032], ["P", 0.8502, 0.0456, 0.8631], ["O", 0.0226, 0.0751, 0.6083], ["O", 0.6682, 0.5724, 0.9179], ["O", 0.8441, 0.6685, 0.965], ["O", 0.9775, 0.2052, 0.6463], ["O", 0.6136, 0.7679, 0.9141], ["P", 0.0393, 0.1292, 0.9467], ["Al", 0.7285, 0.4659, 0.7835], ["Al", 0.761, 0.4378, 0.622], ["Al", 0.9199, 0.1255, 0.7637], ["Al", 0.4767, 0.562, 0.8426], ["P", 0.7603, 0.1964, 0.7834], ["O", 0.5508, 0.5645, 0.8744], ["O", 0.6779, 0.7841, 0.6067], ["O", 0.2939, 0.4612, 0.7399], ["Al", 0.9943, 0.6301, 0.6475], ["O", 0.2017, 0.3893, 0.6091], ["O", 0.7791, 0.3291, 0.5987], ["O", 0.6062, 0.3375, 0.6858], ["Al", 0.9339, 0.2362, 0.6792], ["O", 0.9633, 0.4236, 0.8895], ["O", 0.8938, 0.5396, 0.9231], ["O", 0.8109, 0.2885, 0.6821], ["O", 0.248, 0.2165, 0.7256], ["Al", 0.6191, 0.9896, 0.8276], ["P", 0.7769, 0.6663, 0.8295], ["P", 0.9342, 0.5811, 0.7327], ["O", 0.6781, 0.6629, 0.6502], ["O", 0.2427, 0.6835, 0.8671], ["P", 0.3205, 0.7332, 0.8391], ["O", 0.7994, 0.0816, 0.6105], ["P", 0.1886, 0.6563, 0.9515], ["O", 0.209, 0.8438, 0.6108], ["O", 0.3769, 0.6313, 0.8337], ["O", 0.8209, 0.4827, 0.6563], ["O", 0.9005, 0.2196, 0.7945], ["P", 0.6446, 0.6479, 0.6202], ["O", 0.184, 0.7884, 0.9612], ["O", 0.6764, 0.7962, 0.9618], ["O", 0.4973, 0.4924, 0.9619], ["O", 0.0332, 0.9779, 0.6987], ["O", 0.2534, 0.2795, 0.7758], ["O", 0.8817, 0.0688, 0.9388], ["O", 0.9557, 0.0221, 0.7876], ["O", 0.0381, 0.0094, 0.9633], ["P", 0.755, 0.389, 0.6843], ["O", 0.6377, 0.3229, 0.9618], ["P", 0.8671, 0.9488, 0.8116], ["O", 0.8107, 0.685, 0.8597], ["Al", 0.1429, 0.4638, 0.7301], ["O", 0.0843, 0.2579, 0.9652], ["O", 0.7484, 0.0898, 0.8528], ["P", 0.3948, 0.9906, 0.6726], ["O", 0.3368, 0.1645, 0.6088], ["O", 0.7345, 0.5874, 0.6068], ["O", 0.2324, 0.7371, 0.817], ["O", 0.4606, 0.8785, 0.8428], ["O", 0.2997, 0.5283, 0.6609], ["Al", 0.3925, 0.3077, 0.7965], ["Al", 0.5794, 0.6396, 0.9396], ["O", 0.8368, 0.5747, 0.7546], ["P", 0.4212, 0.2318, 0.6346], ["O", 0.49, 0.5363, 0.6131], ["Al", 0.3212, 0.4359, 0.6342], ["O", 0.8826, 0.0869, 0.6966], ["O", 0.8453, 0.5054, 0.7058], ["O", 0.5751, 0.3222, 0.6275], ["O", 0.1873, 0.643, 0.921], ["O", 0.9609, 0.1513, 0.8815], ["O", 0.3901, 0.1053, 0.6532], ["O", 0.1304, 0.1673, 0.9217], ["O", 0.9575, 0.5751, 0.613], ["O", 0.3456, 0.7169, 0.6104], ["Al", 0.1578, 0.544, 0.8901], ["O", 0.7158, 0.9136, 0.8115], ["P", 0.3529, 0.2503, 0.8461], ["P", 0.9131, 0.0758, 0.6278], ["O", 0.8933, 0.9825, 0.7399], ["O", 0.8292, 0.2662, 0.9687], ["O", 0.5534, 0.4007, 0.7831]]}, "definitions": "The barrier for holes is the channel's valence edge less the insulator's, and that for electrons is the insulator's conduction edge less the channel's. By our own rule, the glass's valence edge passes over one filled level for every 20 anions, which in oxides usually puts it 0.2 to 0.7 eV under the highest, and with nitrogen can put it further. Its conduction edge passes over up to as many empty levels that are spread over fewer than ten atoms.", "run_times": ["r²SCAN and HSE06 on the channel's crystal (4 atoms): 11 s on 16 vCPUs (Intel Xeon).", "melt, quench and vibrations of the glass with PET-MAD, 6 runs (114 atoms): 1,860 to 2,666 s each on 4 vCPUs (AMD EPYC, Intel Xeon).", "r²SCAN relaxation of the glass in the DFT code, 6 runs (114 atoms): 264 to 468 s each on 16 vCPUs (AMD EPYC, Intel Xeon).", "levels of the glass in the DFT code, once with HSE06 and twice with dielectric-dependent PBE0, 6 runs (114 atoms): 201 to 422 s each on 16 vCPUs (AMD EPYC).", "melt and quench of the insulator on the channel with PET-MAD, 10 runs (297 atoms): 1,258 to 1,915 s each on 16 vCPUs (AMD EPYC).", "r²SCAN relaxation of the stack in the DFT code, 10 runs (387 atoms): 338 to 1,121 s each on 16 vCPUs (AMD EPYC, Intel Xeon)."]}